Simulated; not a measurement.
{"formula": "Sr8Cu8O17", "space_group": "C2/m", "property": "relaxed structure and formation energy", "method": {"name": "r²SCAN", "program": "dft", "known_error": "On oxides and halides in our tests, it missed measured formation enthalpies by 0.07 eV per atom and volumes by 1% on average. Its competing phases and elements may have used any of our builds. Put on one zero, their energies agreed within 0.13 meV per atom in nine of ten, but about one magnetic run in fifty ended in another state."}, "notes": ["A learned potential took the relaxation's first steps, and DFT finished it. No distortion of lower symmetry was looked for, except any that an order of spins or orbitals brings, so the crystal may be unstable against one.", "The hull is built from a list of measured and predicted phases of these elements, in the same method. Most of those were relaxed by a learned potential and then loosely by DFT, which in a few left the potential's cell as it was.", "In our tests the cohesive energies of 22 transition metals missed by 0.4 eV per atom on average, and a compound carries its elements' errors in proportion.", "The states at the Fermi level are averaged over about 0.1 eV.", "A label such as Sr1 counts that element's sites, in the structure's order.", "The formation energy is relative to fcc Sr (ferromagnetic in r²SCAN, unlike the real metal; the moments lower that metal by about 8 meV per Sr atom), fcc Cu and O₂ molecules.", "Our list of phases has no other structure of this formula, so none was compared.", "The relaxed crystal is itself among the listed phases, one from the Materials Project.", "Without a U, r²SCAN can turn an insulating oxide or halide with moments into a metal.", "r²SCAN can give a metal moments that are too large, or that the real one lacks, and can choose the wrong order."], "caution": "Some of these results are doubtful; see the notes after them.", "values": {"formation_energy_eV_per_atom": -1.869, "energy_above_hull_meV_per_atom": 40, "cohesive_energy_eV_per_atom": 4.71, "band_gap_eV": 0.0, "states_at_fermi_level_per_eV_per_atom": 0.21, "unenhanced_sommerfeld_coefficient_mJ_per_K2_per_mol_of_atoms": 0.49, "density_g_per_cm3": 5.75, "volume_Å3_per_atom": 12.97, "magnetic_order": "ferrimagnetic", "kind_of_order_is_decided_in_this_method": false, "net_moment_μB_per_formula_unit": 0.2, "dimensions_of_bonding": 3, "is_polar": false, "nearest_neighbours_Å": {"Cu–O": 1.84, "Sr–O": 2.54}, "neighbours": {"Sr1 and Sr2": "8 O at 2.54 to 2.66 Å [distorted SrO₈ cube]", "Sr3": "9 O (1 at 2.64, 2 at 2.65 and 6 at 2.67 Å)", "Cu1": "5 O (1 at 1.84, 2 at 1.98 and 2 at 2.04 Å) [CuO₅ square pyramid]", "Cu2, Cu3 and Cu4": "4 O at 1.89 to 1.94 Å [CuO₄ square]", "O1, O2, O3, O4, O5, O6 and O7": "2 Cu at 1.84 to 2.04 Å (176 to 180° apart) and 4 Sr at 2.54 to 2.67 Å"}, "shortest_distances_of_other_pairs_Å": {"Sr–Cu": 3.22, "Cu–Cu": 3.43, "Sr–Sr": 3.53}, "lowest_mixture_of_other_formulas": [{"formula": "SrCuO2", "space_group": "Cmcm", "share_of_atoms": 0.606, "formation_energy_eV_per_atom": -1.941, "structure_is_from": "the Materials Project"}, {"formula": "SrCu2O4", "space_group": "I4_1/a", "share_of_atoms": 0.212, "formation_energy_eV_per_atom": -1.467, "structure_is_by_analogy": true}, {"formula": "Sr2CuO3", "space_group": "Immm", "share_of_atoms": 0.182, "formation_energy_eV_per_atom": -2.317, "structure_is_from": "the Materials Project"}], "energy_above_that_mixture_meV_per_atom": 40}, "structure": {"cell": {"a": 15.61, "b": 7.761, "c": 8.071, "beta": 118.88}, "sites": [["Sr", "4e", 0.25, 0.25, 0], ["Sr", "4g", 0, 0.2517, 0], ["Sr", "8j", 0.12, 0.2393, 0.5001], ["Cu", "4i", 0.0649, 0, 0.7608], ["Cu", "4i", 0.1886, 0, 0.2464], ["Cu", "4i", 0.3149, 0, 0.7522], ["Cu", "4i", 0.435, 0, 0.2405], ["O", "2c", 0, 0, 0.5], ["O", "4i", 0.0643, 0, 0.2338], ["O", "4i", 0.1971, 0, 0.7661], ["O", "4i", 0.3146, 0, 0.2541], ["O", "4i", 0.4378, 0, 0.7464], ["O", "8j", 0.0674, 0.255, 0.7695], ["O", "8j", 0.1889, 0.2501, 0.2554]], "relaxed_in": "r²SCAN", "before_relaxation": {"source": "a calculated one from the Materials Project", "space_group": "C2/m", "cell": {"a": 15.769, "b": 7.829, "c": 8.119, "beta": 119}, "sites": [["Sr", "4e", 0.25, 0.25, 0], ["Sr", "4g", 0, 0.2513, 0], ["Sr", "8j", 0.1201, 0.2388, 0.5001], ["Cu", "4i", 0.0651, 0, 0.7616], ["Cu", "4i", 0.1887, 0, 0.2452], ["Cu", "4i", 0.3157, 0, 0.7535], ["Cu", "4i", 0.435, 0, 0.2405], ["O", "2c", 0, 0, 0.5], ["O", "4i", 0.065, 0, 0.234], ["O", "4i", 0.1976, 0, 0.7663], ["O", "4i", 0.3152, 0, 0.2546], ["O", "4i", 0.4384, 0, 0.7466], ["O", "8j", 0.0675, 0.2544, 0.7697], ["O", "8j", 0.1887, 0.2498, 0.2548]]}}, "notes_on_the_results": {"notes": ["Its moments are too faint for the states to be ranked, so the kind of order isn't decided.", "Through their 8 O, Sr1 and Sr2 each share faces with 2 Sr, edges with 4 Sr and 8 Cu, and corners with 8 Sr. Through its 9 O, Sr3 shares faces with 4 Sr and 2 Cu, edges with 2 Sr and 6 Cu, and corners with 9 Sr. Through its 5 O, Cu1 shares faces with 4 Sr, edges with 4 Sr, and corners with 5 Cu (Cu–O–Cu 176 to 180°). Through their 4 O, Cu2 to Cu4 each share edges with 8 Sr, and corners with 4 Cu (Cu–O–Cu 176 to 177°)."]}, "run_times": {"relaxation_and_ground_state": ["The learned potential PET-MAD, first guess at the structure, which DFT may not use (33 atoms): 21 s on 4 vCPUs (AMD EPYC).", "r²SCAN single point, 14 runs: from 11 s (33 atoms, 72 k-points, light settings) to 3.4 min (33 atoms, 560 k-points, spin-polarised) on 16 vCPUs (AMD EPYC), summing to 11 min.", "r²SCAN relaxation, 2 runs (33 atoms, 120 k-points, spin-polarised, 6 steps): 97 s to 1.7 min each on 16 vCPUs (AMD EPYC).", "r²SCAN single point with band energies (33 atoms, 560 k-points, bands at 185 k-points, spin-polarised): 4.8 min on 16 vCPUs (AMD EPYC).", "Together these used 5.0 vCPU-hours."]}}